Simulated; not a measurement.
{"formula": "CaTa2O6", "space_group": "Pm-3", "property": "electronic permittivity and Born charges", "method": {"name": "HSE06 perturbation theory, with the ions held, on the structure from r²SCAN", "program": "dft", "known_error": "In our tests of HSE06 on 19 crystals without moments, the electronic permittivity was typically 2% from the measured one, and at worst 35% too low."}, "notes": ["The indices and the reflectance, at normal incidence, hold well below the gap and above the vibrations, and the polarisability is by Clausius and Mossotti's relation.", "Tensors have x along a and y in the plane of a and b, and a Born tensor is that of the atom at its site's listed position, with a row for each direction of the field. An element's sites are numbered in the structure's order.", "The values leave out spin–orbit coupling.", "The remaining notes are on the crystal's structure and ground state.", "A real form can lie above another if it is made at high pressure or temperature. DFT can also misrank two forms, as r²SCAN puts rutile above anatase, and hcp Co above bcc.", "The gap in r²SCAN is typically 20 to 30% too narrow, by our tests.", "With spin–orbit coupling a gap in r²SCAN is usually too narrow, so it needn't be nearer the real one than the gap without."], "caution": "Some of these results are doubtful; see the notes after them.", "values": {"electronic_permittivity": 4.5, "refractive_index": 2.12, "principal_refractive_indices": [2.12, 2.12, 2.12], "birefringence": 0.0, "reflectance_below_the_gap": 0.129, "electronic_polarisability_Å3_per_formula_unit": 15.1, "electronic_permittivity_tensor": [[4.5, 0, 0], [0, 4.5, 0], [0, 0, 4.5]], "born_charges_e": [{"site": "Ca1", "mean": 2.46}, {"site": "Ca2", "mean": 2.52, "tensor": [[2.51, 0, 0], [0, 2.15, 0], [0, 0, 2.9]]}, {"site": "Ta", "mean": 8.04, "tensor": [[8.04, 0.56, -0.47], [-0.47, 8.04, 0.56], [0.56, -0.47, 8.04]]}, {"site": "O1", "mean": -3.08, "tensor": [[-6.06, 0, 0], [0, -1.63, -0.31], [0, -0.15, -1.57]]}, {"site": "O2", "mean": -3.11, "tensor": [[-5.99, 0, 0], [0, -1.66, 0.26], [0, 0.39, -1.7]]}]}, "structure": {"cell": {"a": 7.781}, "sites": [["Ca", "1a", 0, 0, 0], ["Ca", "3c", 0, 0.5, 0.5], ["Ta", "8i", 0.2508, 0.2508, 0.2508], ["O", "12j", 0, 0.2227, 0.2747], ["O", "12k", 0.5, 0.2896, 0.2173]], "relaxed_in": "r²SCAN", "starting_structure": "a calculated one from the Materials Project"}, "ground_state": {"method": "r²SCAN", "program": "dft", "energy_above_hull_meV_per_atom": 87, "magnetic_order": "none"}, "notes_on_the_results": {"notes": ["The structure's stability wasn't tested in HSE06. In r²SCAN a vibration at Γ is imaginary, at 87i cm⁻¹.", "The remaining notes are on the crystal's structure and ground state.", "The crystal lies 87 meV per atom above another structure of this formula, a measured one (COD 9012587) in space group Pnma.", "The ground state's band edges weren't searched for again with spin–orbit coupling, so its gap with that may be too wide."]}, "run_times": {"this_property": ["HSE06 single point (36 atoms, 3×3×3 k-mesh): 1.9 min on 16 vCPUs (AMD EPYC).", "HSE06 DFPT permittivity and Born charges with their ground state (36 atoms, 3×3×3 k-mesh): 8.3 min on 16 vCPUs (Intel Xeon).", "Together these used 2.7 vCPU-hours."]}}